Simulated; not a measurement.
{"material": "amorphous Sn₇₆Mg₁₈Ga₆ oxide", "nominal_atomic_percent": {"Ga": 2.15, "Mg": 6.45, "O": 64.16, "Sn": 27.24}, "how_its_cells_were_made": "The learned potential PET-MAD-S 1.6 cooled 6 melts of about 99 atoms (starting temperature 3200 to 3500 K) at 72 to 210 K/ps, with its pressure corrected to DFT's, to 45% of their starting temperature, and then to 300 K in a few ps. VASP, in r²SCAN+rVV10 without spin, then relaxed each glass's atoms and volume at 0 K. Springs kept the hot anions from pairing. So fast a quench leaves more disorder than a real glass has, and the composition may really crystallise or unmix.", "cell": "Number 6 of 6. One cell's values scatter about the glass's.", "atoms_in_the_cell": {"Ga": 2, "Mg": 7, "O": 64, "Sn": 27}, "structure": {"method": "A learned potential's quench, last relaxed in r²SCAN+rVV10 by our DFT code.", "cubic_cell_side_angstrom": 10.736, "positions_angstrom": {"Ga": [[9.38, 6.15, 4.21], [2.42, 9.44, 9.1]], "Mg": [[10.65, 4.54, 2.24], [3.02, 1.29, 6.72], [7.49, 10.1, 1.35], [8.36, 6.26, 8.72], [9.48, 9.28, 9.58], [5.28, 1.41, 9.9], [6.23, 7.96, 3.0]], "O": [[7.87, 0.05, 5.7], [9.31, 2.59, 3.68], [6.75, 3.96, 2.7], [9.62, 5.86, 10.28], [9.97, 5.9, 7.51], [1.34, 3.04, 3.44], [9.58, 3.15, 0.84], [0.3, 5.39, 4.08], [5.54, 6.55, 4.27], [1.16, 2.44, 8.45], [1.34, 4.93, 9.02], [0.64, 9.98, 9.66], [1.81, 0.88, 5.29], [3.82, 9.3, 4.71], [0.32, 3.51, 5.98], [4.44, 6.8, 6.75], [1.64, 7.68, 8.37], [2.35, 3.29, 0.52], [5.84, 10.04, 10.72], [6.91, 1.82, 9.0], [3.97, 4.94, 9.38], [9.5, 10.39, 0.98], [5.58, 4.1, 5.04], [5.89, 4.65, 7.57], [10.52, 8.09, 0.33], [4.32, 8.09, 2.11], [6.58, 6.38, 1.34], [3.14, 3.39, 6.18], [5.44, 6.93, 9.54], [0.91, 1.1, 1.29], [4.06, 2.19, 8.47], [4.12, 8.85, 8.58], [8.05, 5.16, 5.12], [7.96, 8.44, 2.18], [5.9, 3.22, 0.23], [9.11, 3.1, 8.51], [9.51, 7.67, 5.24], [7.61, 1.41, 1.24], [1.91, 6.11, 6.25], [5.88, 10.17, 2.73], [3.05, 0.29, 2.83], [2.73, 9.88, 0.2], [9.81, 8.84, 7.55], [6.53, 1.61, 3.87], [2.13, 10.66, 7.75], [2.67, 7.18, 10.52], [7.27, 2.6, 6.37], [1.5, 8.49, 5.42], [7.4, 4.93, 9.81], [1.58, 8.67, 2.51], [4.18, 5.37, 1.46], [7.01, 9.85, 7.84], [4.9, 1.04, 6.13], [6.57, 8.71, 4.98], [9.14, 5.8, 2.44], [4.41, 1.25, 0.95], [7.96, 8.04, 9.9], [7.33, 7.16, 7.24], [1.19, 5.77, 1.39], [10.66, 0.24, 3.56], [9.23, 0.43, 8.97], [3.06, 5.91, 3.83], [10.01, 1.15, 6.58], [4.18, 3.03, 2.93]], "Sn": [[8.49, 6.97, 0.98], [8.0, 3.07, 10.22], [1.83, 4.49, 4.99], [0.75, 6.48, 10.28], [5.91, 10.61, 4.8], [9.67, 1.42, 1.89], [2.7, 3.41, 9.38], [0.09, 1.8, 4.85], [0.31, 7.44, 6.7], [1.87, 10.0, 4.12], [4.99, 4.9, 3.23], [2.58, 2.1, 2.04], [8.04, 1.1, 7.48], [4.28, 9.99, 1.48], [0.75, 9.79, 0.98], [2.79, 6.85, 1.82], [5.18, 3.02, 6.75], [5.63, 5.27, 10.7], [3.61, 6.81, 8.64], [5.89, 2.19, 2.04], [10.66, 4.05, 7.86], [0.33, 0.61, 8.21], [6.28, 5.91, 6.09], [7.53, 3.29, 4.49], [3.31, 7.44, 5.26], [8.11, 8.82, 6.3], [6.14, 8.75, 9.21]]}}, "density": {"method": "The volume that VASP's r²SCAN+rVV10 gave after the learned potential's quench.", "known_error": "It was 4% from the measured density (root mean square) in 45 oxide glasses and dense films.", "g_per_cm3": 6.09}, "thermal_conductivity": {"method": "Calculated by the harmonic theory of Allen and Feldman, in r²SCAN+rVV10 without spin, by our plane-wave PAW DFT code. That relaxed the cell's atoms again at its volume, to 0.003 eV/Å, and found its force constants by perturbation theory, at 500 eV and Γ. They were interpolated to 4×4×4 wavevectors, with the long-ranged forces of the Born charges. A mode's diffusivity sums its couplings to the others by the heat flux, and we gave that sum's delta function a Gaussian's standard deviation of 1.1 meV, which is four spacings of the lower half of the modes. The modes have Bose–Einstein statistics, and the structure is frozen at every temperature. Anharmonicity, the long free paths of sound waves, any electrons' heat and a film's interfaces are left out.", "known_error": "It usually reads low, and it failed its check on films. For about 55 bulk oxide glasses at room temperature, it gave a median 0.8 of the measured value, and 0.65 to 1.1 for eight in ten. About a quarter of those were measured as diffusivities, which we multiplied by our own heat capacities. For 19 oxide and nitride films the median was 0.8 too, but that range was 0.5 to 1.6, and it predicted the changes between one laboratory's films no better than assuming none. In–Zn and In–Ga–Zn oxides read 0.45 to 0.75, and no oxide of Hf or Zr could be checked. Other temperatures are nearly unchecked, and the cold values can be much lower still, as Si₃N₄'s was at 100 K.", "at_300_k_w_per_m_k": 0.831, "along_x_y_and_z_at_300_k_w_per_m_k": [0.848, 0.832, 0.814], "by_temperature_w_per_m_k": {"100 K": 0.422, "150 K": 0.582, "200 K": 0.695, "250 K": 0.775, "300 K": 0.831, "400 K": 0.901, "500 K": 0.94, "600 K": 0.962}}, "dielectric_response": {"method": "Perturbation theory in r²SCAN+rVV10 by our DFT code, on a shifted 2×2×2 mesh, with the ions' part from the harmonic modes at Γ. One soft mode can dominate that part in a cell.", "known_error": "These weren't themselves checked against measurements. In 356 oxide cells both constants were a median 2% above those of a method in VASP, whose static constant erred by about 25% against measured oxides. That one was 1.6 to 1.8 times too high for five of nine films with much La or Zr, and only 0.4 to 0.6 of the four highest measured constants, those of Nb₂O₅, SrTa₂O₆, LaLuO₃ and a bismuth borate.", "electronic_dielectric_constant": 4.1, "static_dielectric_constant": 14.0, "mean_born_charges_e": {"Ga": 2.99, "Mg": 2.17, "O": -2.05, "Sn": 4.07}}, "notes_on_the_results": {"remarks": ["1 of the 6 melts showed Bragg peaks at first, and ended amorphous only when cooled again, faster."]}, "run_times": ["r²SCAN+rVV10 relaxation, perturbation theory with a field and Allen–Feldman sums in our DFT code (100 atoms): 707 s on 16 vCPUs (AMD EPYC)."]}